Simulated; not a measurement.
{"property": "capture of carriers at a defect's level", "host": "α-Al₂O₃", "formula": "Al2O3", "space_group": "R-3c", "defect": "Si on a site of Al next to a vacancy of O", "symbol": "Si_Al–v_O", "level": "(+2/+1)", "series": ["Capture at the levels of Si_Al–v_O in α-Al₂O₃", "Capture at the (+2/+1) level of Si_Al in α-Al₂O₃, alone and with a neighbouring defect", "Capture at the (+2/+1) level of v_O in α-Al₂O₃, alone and with a neighbouring defect"], "method": "Every value is calculated by DFT, and not measured, in our plane-wave PAW DFT code. Each is under its method's name: the screened hybrid HSE06; DD-r²SCAN, which is r²SCAN with a share of 1/ε∞ = 0.322 of unscreened exact exchange; the middle-range hybrid HISS; or plain r²SCAN, whose gap is too narrow. The cell has 190 sites, on r²SCAN's lattice, with one mean-value k-point and smooth cutoffs centred on 510 eV (HSE06 and HISS) and 540 eV (DD-r²SCAN and r²SCAN). Each charge's start came from a search of many sites, shapes and spins in r²SCAN and HSE06, on an earlier build. HSE06 relaxed those starts. To find two states that a downhill path joins, one charge's structure is then given the other charge and relaxed. Each method relaxed both states at those spins, and followed each along the line through the minima, with closed shells kept unpolarised. Lower electronic states were searched for at both minima's structures, and not at the other points. The points take a looser SCF tolerance than the default, which moved a test's energy by under 0.2 meV. Where the carrier leaves its orbital on the defect, the difference of the two curves is extended as a straight line. Levels have Kumagai and Oba's correction (Phys. Rev. B 89, 195205), and count from that method's own band edges. The ions beyond the cell are added, as a second vibration that a point charge displaces, to the relaxation energies, Huang–Rhys factors, light, barriers and cross-sections. Cross-sections follow Alkauskas, Yan and Van de Walle (Phys. Rev. B 90, 075202), on each method's anharmonic curves. All take HSE06's electron–phonon coupling with the bands within 26 meV of the edge, uncorrected for the cell's charge, and a point charge's Sommerfeld factor at HSE06's harmonic mean mass. That analysis is by our own code. There is no spin–orbit coupling, dispersion term, vibrational entropy or narrowing of the gap by vibrations.", "lab_check": {"result": "This kind missed most of the marks that were set before it was compared with measurements. Only its levels passed. The figures are HSE06's, mostly for Si, Ge and GaN, and no gate oxide or silicon nitride was checked.", "levels": "Passed in HSE06 and DD-r²SCAN, and missed in the other two. 55 of 57 were found, and missed by 0.13 eV on average (10% of the gap), and by up to 0.67. DD-r²SCAN's missed by 0.13, HISS's by 0.18 and r²SCAN's by 0.28. Differences within a host missed by 0.14 eV, which is 90% of their mean size, though those over 0.2 eV had the right sign in 93% of pairs. The only three in oxides (Ga₂O₃ and ZnO) were all about 0.4 eV too shallow (34 to 71% of their depth). HSE06's gaps of GaN and AlN are 8% too narrow, and the other hybrids' 5 to 16% too wide. Oxides' gaps may be further off.", "relaxation_energies": "Missed. 20 were too large by 0.17 eV on average (53% of the measured mean), as an offset and not a factor, and the other hybrids' were larger still. In GaN about 0.07 eV of that comes from how the measured ones are defined. Changes within a host were good to 28%, and those over 0.1 eV had the right sign in 96% of pairs. Ten phonon energies were 37% too low, largely as they leave out the ions beyond the cell.", "light": "Missed. All 16 energies were too low, by 0.45 eV on average (17%; DD-r²SCAN's missed by 12% and HISS's by 11%) and by up to 1.3 in ZnO, though changes over 0.2 eV within a host all had the right sign. Ten widths in GaN were within 11% on average, but their order was unreliable.", "cross_sections": "Missed badly. 30 of 44 got a value. The 16 that release under three times their relaxation energy were off by a median factor of 10, and by up to 10⁵. The other 14 were off by a median factor of about 6,000, and by up to 10¹⁰ or more, nearly all too low, as were all 7 at attractive centres.", "barriers": "Missed. The cross-sections' own had a value for only 11, which missed by 0.02 eV on average, or as much as their size. Of the 16 classical barriers on the curves, 8 were under 0.1 eV, and the rest were 0.12 to 2.3 eV. So a high barrier or a small cross-section here doesn't show that the real capture is slow."}, "known_error": "A random sample, of 69 levels of 25 defects, was repeated in HSE06 in a cell about twice as large, at one k-point. In gaps over 2 eV the levels moved by 0.3% of the gap on average, the relaxation energies by 1.5% of their mean and the barriers by 5% of theirs. In narrower gaps those were 1.3%, 7% and 27%, the last mostly in a few cases. Cross-sections typically moved under twofold, but at worst by over 10⁵ (in Ge). By the later, fuller set of those repeats, about one in nine distances between the minima, and one in seven Huang–Rhys factors, moved by 10% or more. Searching 26 crossings in all coordinates changed their barriers by about 20% of their mean, and lowered 5 by over 0.1 eV. In a small cell, VASP's HSE06 repeated 172 sums of the two relaxation energies to 0.3% of their mean in the wider gaps, and to 0.5% in the narrower. In one more it ended in another electronic state, and was 55% higher. A barrier that rests on an extended curve is rough. Searching 61 defects again, with three times the random moves, found a lower state at 7 of their 183 stable charges (4%).", "definitions": "Q is the mass-weighted distance along the straight line from the higher charge's minimum (x = 0) to the lower's (x = 1). A charge's relaxation energy is its energy at the other's structure above its own minimum. Its phonon energy is from the cell's curvature along Q about that minimum, and its Huang–Rhys factor counts the phonons in its relaxation. A barrier on the curves is the least classical energy at which the two states meet, with the carrier at its band's edge. Tunnelling or a crossing off the line can make a real activation energy far lower, and a repulsive centre's field adds to it. Marcus's is (released − λ)²/4λ, for the mean relaxation energy λ, where the two are within twofold. A capture is inverted if it releases more than the final charge's relaxation energy. Light's energies are vertical ones, between the level and that band's edge. They're given where they lie in the gap and both charges keep the carrier on the defect, and don't show that it glows. A width is at half height, for a Gaussian. It takes one vibration along the line for all those in the cell, and so is narrower than they would give wherever soft and stiff ones both take part. A cross-section is for direct capture by many phonons alone, into one final structure, and is the coefficient over √(3kT/m), with the density-of-states mass. It leaves out capture through excited or hydrogen-like states, other vibrations, Auger capture and light, so a real one can be far larger. The carrier is taken to be in its band, though many oxides trap holes by themselves. A host's atom between the sites, with an empty site beside it, has sometimes just swung aside by about 1 Å, with its bonds whole. A small v is a vacancy.", "notes_with_values_in_HSE06_unless_they_name_another_method": ["Some of these results are doubtful; see the notes after them."], "band_gap_eV": {"HSE06": 8.11, "DD-r²SCAN": 10.15, "HISS": 9.45, "r²SCAN": 7.15}, "level_above_valence_band_eV": {"HSE06": 3.4, "DD-r²SCAN": 4.63, "HISS": 4.16, "r²SCAN": 2.63}, "distance_between_the_minima_u½Å": {"HSE06": 2.04, "DD-r²SCAN": 2.02, "HISS": 2.07, "r²SCAN": 2.02}, "longest_move_of_an_atom_Å": {"HSE06": 0.29, "DD-r²SCAN": 0.28, "HISS": 0.29, "r²SCAN": 0.29}, "part_of_each_relaxation_energy_from_ions_beyond_the_cell_eV": 0.39, "states": [{"charge": 2, "net_spin_μB": 1, "structure_in_HSE06": "One Si lies on a 6-fold site of Al, with 5 O at 1.75 to 1.86 Å. A 4-fold site of O is empty, 2.02 Å from the Si.", "relaxation_energy_eV": {"HSE06": 1.82, "DD-r²SCAN": 1.9, "HISS": 1.96, "r²SCAN": 1.78}, "phonon_energy_meV": {"HSE06": 56, "DD-r²SCAN": 58, "HISS": 57, "r²SCAN": 56}, "Huang_Rhys_factor": {"HSE06": 29.0, "DD-r²SCAN": 30.0, "HISS": 31.0, "r²SCAN": 28.0}}, {"charge": 1, "net_spin_μB": 0, "structure_in_HSE06": "One Si lies on a 6-fold site of Al, with 5 O at 1.79 to 2.01 Å. A 4-fold site of O is empty, 1.74 Å from the Si.", "relaxation_energy_eV": {"HSE06": 1.7, "DD-r²SCAN": 1.75, "HISS": 1.79, "r²SCAN": 1.66}, "phonon_energy_meV": {"HSE06": 52, "DD-r²SCAN": 53, "HISS": 53, "r²SCAN": 51}, "Huang_Rhys_factor": {"HSE06": 29.0, "DD-r²SCAN": 29.0, "HISS": 30.0, "r²SCAN": 28.0}}], "electron_capture": {"reaction": "Si_Al–v_O(+2) + e⁻ → Si_Al–v_O(+1)", "centre": "attractive", "energy_released_eV": {"HSE06": 4.72, "DD-r²SCAN": 5.52, "HISS": 5.28, "r²SCAN": 4.52}, "barrier_on_the_curves_eV": {"DD-r²SCAN": "over 2.5"}, "Marcus's_barrier_eV": {"HSE06": 1.24, "DD-r²SCAN": 1.87, "HISS": 1.55, "r²SCAN": 1.14}, "emitted_light_eV": {"HSE06": 3.02, "DD-r²SCAN": 3.77, "HISS": 3.49, "r²SCAN": 2.86}, "its_width_at_0_K_eV": {"HSE06": 0.76, "DD-r²SCAN": 0.77, "HISS": 0.78, "r²SCAN": 0.75}, "absorbed_light_that_frees_the_carrier_eV": {"HSE06": 6.54, "DD-r²SCAN": 7.42, "HISS": 7.24, "r²SCAN": 6.3}, "doubts_on_the_cross_section": "An attractive centre often captures much faster through its hydrogen-like states.", "direct_multiphonon_cross_section_at_300_K_cm²": {"HSE06": 8.9e-24, "DD-r²SCAN": "under 1e-24", "HISS": "under 1e-24", "r²SCAN": 6.2e-23}, "in_HSE06": {"coupling_eV_per_u½Å": 0.15, "coupling_taken_at": "Si_Al–v_O(+1)", "Sommerfeld_factor_at_300_K": 20.0, "coefficient_at_300_K_cm³_per_s": 1.7e-16, "cross_section_cm²": {"150 K": 3.8e-24, "450 K": 6e-23}, "its_activation_energy_near_300_K_eV": 0.08}}, "hole_capture": {"reaction": "Si_Al–v_O(+1) + h⁺ → Si_Al–v_O(+2)", "centre": "repulsive", "energy_released_eV": {"HSE06": 3.4, "DD-r²SCAN": 4.63, "HISS": 4.16, "r²SCAN": 2.63}, "Marcus's_barrier_eV": {"HSE06": 0.38, "DD-r²SCAN": 1.07, "HISS": 0.7, "r²SCAN": 0.12}, "emitted_light_eV": {"HSE06": 1.57, "DD-r²SCAN": 2.73, "HISS": 2.21, "r²SCAN": 0.85}, "its_width_at_0_K_eV": {"HSE06": 0.81, "DD-r²SCAN": 0.84, "HISS": 0.84}, "absorbed_light_that_frees_the_carrier_eV": {"HSE06": 5.09, "DD-r²SCAN": 6.38, "HISS": 5.95, "r²SCAN": 4.29}, "doubts_on_the_cross_section": "The coupling along the line is very weak, as it is where symmetry forbids it, so other vibrations, or a band just past the edge, may carry the capture.", "direct_multiphonon_cross_section_at_300_K_cm²": {"HSE06": 3.1e-24, "DD-r²SCAN": "under 1e-24", "HISS": "under 1e-24", "r²SCAN": 3.8e-22}, "in_HSE06": {"coupling_eV_per_u½Å": 0.0006, "coupling_taken_at": "Si_Al–v_O(+2)", "Sommerfeld_factor_at_300_K": 0.0013, "coefficient_at_300_K_cm³_per_s": 2.4e-17, "cross_section_cm²": {"150 K": "under 1e-24", "450 K": 2.1e-23}, "its_activation_energy_near_300_K_eV": 0.12}}, "agreement_between_methods": {"the_level_lies": {"in the gap's lower half": "HSE06, DD-r²SCAN, HISS and r²SCAN"}, "the_lower_barrier_on_the_curves_is": {"the hole's": "HSE06, DD-r²SCAN, HISS and r²SCAN"}, "the_electron's_capture_is": {"inverted": "HSE06, DD-r²SCAN, HISS and r²SCAN"}, "the_hole's_capture_is": {"inverted": "HSE06, DD-r²SCAN, HISS and r²SCAN"}, "range_of_λ_among_the_hybrids_as_percent_of_its_mean": 6}, "atoms_in_HSE06": {"orbital_that_takes_the_carrier": "By Löwdin's projections at x = 0.5 and one k-point, which can make like atoms differ, it has 30% on Si1 (mostly p), 15% on Al1 (mostly p), 9% on Al2 (mostly p), 7% on Al3 (mostly p) and 5% on O5 (mostly p), and 1% on the half of the atoms that is furthest from the defect.", "bonds_and_near_distances_that_change_most_Å_from_+2_to_+1": ["Al1–Si1 3.514 → 3.110", "Al3–Si1 3.790 → 3.475", "O3–Si1 1.764 → 2.009", "Al2–Si1 2.945 → 2.730", "O6–Al1 1.849 → 1.957", "Al4–O3 2.038 → 1.959", "O5–Si1 1.861 → 1.937", "O4–Si1 1.843 → 1.910", "Al4–O5 2.032 → 1.976"], "shortest_distances_between_a_vacancy's_neighbours_Å": ["Al–Al 2.80 → 2.72 (2.65 in the perfect crystal)", "Al–Si 2.95 → 2.73 (2.79 in the perfect crystal)", "Al–Al 2.99 → 2.87 (2.79 in the perfect crystal)", "Al–Si 3.51 → 3.11 (3.22 in the perfect crystal)", "Al–Si 3.79 → 3.47 (3.50 in the perfect crystal)", "Al–Al 3.74 → 3.55 (3.50 in the perfect crystal)"], "columns": "atom | place at x = 0, in Å from the defect's middle | move to x = 1, in Å | moments at x = 0 and 1, in μB | Bader charges likewise", "nearest_atoms": ["Si1 | -0.49 0.73 -0.49 | 0.11 -0.20 0.17 | 0.29 0.00 | 2.73 1.93", "O1 | -1.98 0.57 0.42 | -0.03 -0.03 0.03 | 0.04 0.00 | -1.71 -1.71", "O2 | 0.26 2.03 0.42 | 0.01 0.00 0.02 | 0.04 0.00 | -1.71 -1.71", "O3 | -1.14 1.89 -1.66 | 0.00 -0.04 0.01 | 0.00 0.00 | -1.72 -1.70", "O4 | -1.13 -0.57 -1.62 | -0.01 -0.04 -0.02 | 0.05 0.00 | -1.71 -1.72", "O5 | 0.97 0.63 -1.63 | 0.03 0.00 -0.04 | 0.05 0.00 | -1.74 -1.73", "Al1 | -0.51 -2.22 1.42 | 0.06 0.12 -0.09 | 0.13 0.00 | 2.50 2.48", "Al2 | 2.03 -0.73 -0.89 | -0.05 0.00 0.03 | 0.10 0.00 | 2.55 2.55", "Al3 | 2.05 -0.74 1.90 | -0.03 0.02 -0.04 | 0.07 0.00 | 2.56 2.55", "Al4 | -0.43 0.64 -3.10 | 0.00 0.01 0.08 | 0.00 0.00 | 2.59 2.59", "O6 | -1.16 -3.40 2.68 | 0.00 0.04 -0.03 | 0.00 0.00 | -1.73 -1.72"]}, "curves_in_HSE06": {"columns": "x | Q in u½Å | the cell's energy in eV above its own minimum, of Si_Al–v_O(+2) | of Si_Al–v_O(+1). Brackets mark a point that the curve leaves out, as one charge's electrons are changing their state there or before it, and a dash one that wasn't obtained.", "points": ["-1.20 | -2.45 | 2.636 | 6.494", "-0.91 | -1.85 | 1.424 | 4.808", "-0.61 | -1.25 | 0.616 | 3.397", "-0.31 | -0.63 | 0.149 | 2.224", "0.00 | 0.00 | 0.000 | 1.303", "0.25 | 0.51 | 0.094 | 0.735", "0.75 | 1.53 | 0.817 | 0.083", "1.00 | 2.04 | 1.430 | 0.000", "1.33 | 2.70 | 2.460 | 0.143", "1.66 | 3.39 | 3.774 | 0.606", "2.01 | 4.09 | (5.157) | 1.407", "2.36 | 4.81 | – | 2.610"]}, "host_crystal": {"primitive_cell_Å": ["-4.7596 0.0000 0.0000", "2.3798 -4.1219 0.0000", "-2.3798 1.3740 4.3321"], "supercell_matrix": [[-2, -3, -1], [0, 2, -1], [3, 0, -1]], "nearest_image_Å": 12.7, "means_over_directions_in_r²SCAN": {"optical_permittivity": 3.1, "static_permittivity": 10.1, "mean_longitudinal_optical_phonon_meV": 108}, "masses_of_one_band_and_valley_in_HSE06": {"electron": {"density_of_states": 0.38, "harmonic_mean": 0.38}, "hole": {"density_of_states": 2.1, "harmonic_mean": 0.9}}}, "notes_on_the_results": {"notes_with_values_in_HSE06_unless_they_name_another_method": ["In the search for starts this pair at +2 lay above its separated parts at every Fermi level, so there it isn't bound, and would last only while they can't move."]}, "run_times": ["HSE06 relaxation and search for lower electronic states in our DFT code, 3 runs (189 atoms): 18 to 26 s each on one H100.", "HSE06 in our DFT code: both charges' relaxations, the points of both curves, and the searches for lower electronic states (189 atoms): 138 s on one H100.", "HSE06 relaxation of the perfect supercell, and band edges in the primitive cell, in our DFT code (190 atoms): 22 s on one H200.", "HSE06 electron–phonon couplings with the band edges in our DFT code (189 atoms): 102 s on one H100.", "DD-r²SCAN in our DFT code: both charges' relaxations, the points of both curves, and the searches for lower electronic states (189 atoms): 200 s on one H100.", "DD-r²SCAN relaxation of the perfect supercell, and band edges in the primitive cell, in our DFT code (190 atoms): 14 s on one H200.", "HISS in our DFT code: both charges' relaxations, the points of both curves, and the searches for lower electronic states (189 atoms): 258 s on one H100.", "HISS relaxation of the perfect supercell, and band edges in the primitive cell, in our DFT code (190 atoms): 28 s on one H200.", "r²SCAN in our DFT code: both charges' relaxations, the points of both curves, and the searches for lower electronic states (189 atoms): 670 s on 32 vCPUs (AMD EPYC 9755).", "r²SCAN relaxation of the perfect supercell, and band edges in the primitive cell, in our DFT code (190 atoms): 12 s on 32 vCPUs (AMD EPYC)."]}